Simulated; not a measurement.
{"formula": "SrNi6In6", "space_group": "Immm", "property": "optical response and colour of a metal", "method": {"name": "r²SCAN", "program": "dft", "known_error": "In our tests on 21 metals, its reflectance near 633 nm missed the measured one by 4 percentage points in the median, but by 19 to 28 in copper, TiN and AuAl₂, and in an earlier test by 38 in VN."}, "notes": ["The spectrum is that of independent particles, without local fields or spin–orbit coupling. The free electrons' damping isn't calculated, but taken as 0.1 eV. The transitions between bands are smeared by 0.1 eV, and their lifetimes, which would smooth peaks and dips, are left out.", "A reflectance is a flat surface's at normal incidence, and the colour is that of its mirror reflection in daylight. They and ε are means over polarisations. The film is free-standing and has that mean ε, and the sunlight is AM1.5G. The sphere is far smaller than the wavelength, and a value for a range is a mean over photon energy.", "The lowest plasmon is taken as the first energy at which ε₁ rises through zero with an ε₂ under 2, or under 5 if that zero is sharp. The strongest peak of energy loss can lie far higher. Over 8 eV ε₁ often grazes zero, so the plasmon can be many eV wide, and another zero could have counted. Its energy hasn't been tested against measurement."], "structure": {"cell": {"a": 5.299, "b": 8.96, "c": 9.204}, "sites": [["Sr", "2a", 0, 0, 0], ["Ni", "4h", 0, 0.2596, 0.5], ["Ni", "8k", 0.25, 0.25, 0.25], ["In", "4g", 0, 0.3334, 0], ["In", "4i", 0, 0, 0.3435], ["In", "4j", 0.5, 0, 0.1825]], "relaxed_in": "r²SCAN", "starting_structure": "a calculated one from the Alexandria database"}, "values": {"unscreened_plasma_energy_of_free_electrons_eV": 3.61, "least_unscreened_plasma_energy_over_polarisations_eV": 2.59, "polarisation_of_plasmon_and_onset": "along b", "lowest_plasmon_eV": 12.54, "interband_onset_eV": null, "reflectance_percent": {"450 nm": 49, "550 nm": 50, "633 nm": 56, "650 nm": 57}, "permittivity_at_633_nm": {"ε1": -4.6, "ε2": 14}, "interband_ε2": {"0.5 eV": 77, "0.75 eV": 50, "1 eV": 39, "1.25 eV": 32, "1.5 eV": 22, "2 eV": 14, "3 eV": 13, "5 eV": 7.9}, "plasmonic_quality_−ε1/ε2_at_633_nm": 0.33, "colour_CIELAB": {"L*": 77, "a*": 4, "b*": 3, "C*": 5}, "sunlight_absorbed_by_an_opaque_piece_percent": 38, "daylight_through_a_10_nm_film_percent": 33, "width_of_hyperbolic_range_eV": 0.0, "absorption_of_a_small_sphere_in_water_um2_per_um3": {"400 to 700 nm": 19, "700 to 1350 nm": 4.7}, "mean_interband_ε2_from_800_to_2500_nm": 41}, "ground_state": {"method": "r²SCAN", "program": "dft", "energy_above_hull_meV_per_atom": 96, "magnetic_order": "none"}, "notes_on_the_results": {"notes": ["The free electrons' plasma energy is 3.61 eV (2.8 along a, 5.0 along b and 2.6 along c). The plasmon is given for light polarised along b, where the crystal conducts best. With the transitions between bands, the lowest plasmon lies at 12.54 eV, where that polarisation's ε₁ rises through zero and ε₂, with the free electrons' part, is 0.79.", "For light polarised along b, the ε₂ of the transitions between bands is already over 1 at 0.3 eV, the lowest energy that is looked at, so no onset is given. A clear window, in which it stays under 1 just above the plasmon, is looked for only where the plasmon lies under 5 eV.", "At 633 nm, by axis, ε is −1.9 + 14i along a, −10 + 12i along b and −1.9 + 15i along c. Depending on the polarisation, it reflects 51% along a, 66% along b and 52% along c, a contrast of 16 points by the unrounded values.", "The absorption of a small sphere of it in water has no strong, clear peak between 0.5 and 5 eV, but rises to 66 μm² per μm³ by 5 eV. The sphere's plasmon needs ε₁ near −3.5 and a small ε₂.", "From 2.11 eV to 3.74 eV, ε₁ is negative for one polarisation and positive for another, and that is the widest of several such stretches. But to count as hyperbolic it has to be larger in size than ε₂ in both, and no such range is 0.05 eV wide. Within that stretch it comes nearest at 2.52 eV, where ε is 4.6 + 15i along a, −3.4 + 10i along b and 0.64 + 13i along c."]}, "run_times": {"this_property": ["r²SCAN single point with independent-particle optics (13 atoms, 288 k-points, 144-point k-mesh for the optics, 200 bands, k·p interpolation between the k-points): 2.7 min on 4 vCPUs (AMD EPYC)."]}}